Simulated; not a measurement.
{"formula": "TbNpPo4", "space_group": "Imm2", "property": "plasma frequency and Fermi velocity", "method": {"name": "r²SCAN+rVV10", "program": "Our DFT code and BoltzTraP2 26.3.1", "known_error": "In our tests on 28 metals, its plasma frequencies missed the measured ones by 13% in the median and were mostly too high, most of all in the magnets Fe and FeSn, at 1.7 and 2.6 times the measured."}, "notes": ["BoltzTraP2 interpolated the bands from 783 irreducible k-points. The sums over the Fermi surface are at 300 K, without spin–orbit coupling. The plasma frequency is Drude's, unscreened. All electrons are taken to have one mean free path λ, which isn't calculated. Correlations that make electrons heavier are left out.", "In reality an actinide's 5f bands are much changed by spin–orbit coupling and by correlation, which are left out, so these figures are only a rough guide wherever those bands reach the Fermi level.", "These are the figures of the magnetic order that is given, and can change much with that order.", "The remaining notes are on the crystal's structure and ground state.", "Nearly all the compounds of Po from which the hull is built are copies of like elements' compounds, so a missing competing phase is likelier than usual.", "Tb is calculated as trivalent, with its 4f electrons held in the core, so their moment and levels are left out. Its PAW file is pslibrary's, regenerated with an added f projector that was set by agreement with VASP.", "A partly filled 5f shell has several states in r²SCAN, and a calculation can end in one that is up to 0.1 eV per atom above the lowest, with another gap and another ranking of the magnetic orders. In our tests, r²SCAN's volumes for metals with moments on uranium, plutonium or americium ran from 6% too small to 15% too large.", "The ground state's moments on neptunium are the spins alone, without the orbital moments that spin–orbit coupling brings. The real moments on neptunium, and their order, may be quite different, and in many such metals they vanish.", "DFT can miss strong correlation in the 5f bands of neptunium, so the real states at the Fermi level may be quite different.", "The ground state's values with spin–orbit coupling are our DFT code's without it, plus the changes that VASP finds in r²SCAN, since our DFT code can't add it with our PAW files that hold 4f electrons in the core.", "r²SCAN+rVV10 can give a metal moments that are too large, or that the real one lacks, and can choose the wrong order."], "caution": "The crystal's structure or ground state is in some doubt; see the notes after the results.", "values": {"plasma_frequency_eV": 3.19, "rms_fermi_velocity_1e5_m_per_s": 5.96, "resistivity_times_mean_free_path_1e-16_ohm_m2": 36.5, "lowest_plasma_frequency_eV": 1.25, "highest_plasma_frequency_eV": 5.01, "resistivity_times_mean_free_path_along_best_axis_1e-16_ohm_m2": 19.2, "resistivity_times_mean_free_path_along_worst_axis_1e-16_ohm_m2": 123, "spin_polarisation_of_current_percent": -21}, "structure": {"cell": {"a": 4.324, "b": 6.333, "c": 14.701}, "sites": [["Tb", "2a", 0, 0, 0], ["Np", "2a", 0, 0, 0.278], ["Po", "2b", 0, 0.5, 0.3453], ["Po", "2b", 0, 0.5, 0.9369], ["Po", "4d", 0, 0.2521, 0.639]], "relaxed_in": "r²SCAN+rVV10", "starting_structure": "a guess, made by putting other elements into another crystal's structure, with its cell estimated from like compounds, by learned potentials and a fit to DFT's volumes"}, "ground_state": {"method": "r²SCAN+rVV10", "program": "our DFT code", "energy_above_hull_meV_per_atom": 24, "magnetic_order_without_4f_moments": "ferromagnetic", "kind_of_order_is_decided_in_this_method": false}, "notes_on_the_results": {"notes": ["The plasma frequency is 5.01 eV along b, 1.93 along a and 1.25 along c, with a root mean square of 3.19.", "The resistivity times λ is 19.2 × 10⁻¹⁶ Ω m² along b, 45.3 along a and 123 along c, with a harmonic mean of 36.5.", "The mean plasma frequency is 2.00 eV for the majority spin and 2.48 eV for the minority spin, which add in squares. In these sums the two spins have 0.25 and 0.12 states per eV and atom, with root-mean-square velocities of 4.54 and 8.19 × 10⁵ m/s. With one relaxation time, the current's spin polarisation is 21%, in favour of the minority spin.", "The remaining notes are on the crystal's structure and ground state.", "One compound that might be among its lowest competing phases, Np₂Po₃ (structure by analogy, space group I-42d, with 40 atoms in its primitive cell), went uncalculated, so the energy above the hull may be too low.", "The magnetic order is undecided, since the lowest states are too close to rank with confidence.", "A distortion to a lower symmetry shifts atoms by up to 0.03 Å, which is averaged out in the structure that is given."]}, "run_times": {"this_property": ["Our DFT code, r²SCAN+rVV10 single point with band energies, 5 runs (6 atoms, 450 k-points, spin-polarised): from 88 s (bands at 304 k-points) to 5.7 min (bands at 783 k-points) on 16 vCPUs, summing to 15 min.", "BoltzTraP2, band interpolation and Boltzmann transport, 3 runs (6 atoms, 10 bands): from 6 s (304 irreducible k-points) to 11 s (783 irreducible k-points) on 4 vCPUs (AMD EPYC), summing to 25 s.", "Together these used 4.0 vCPU-hours."]}}